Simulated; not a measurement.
{"formula": "PbO2", "space_group": "P4_2/mnm", "property": "relaxed structure and ground state", "method": {"name": "PBEsol", "program": "dft", "in_general": "The crystal is relaxed with density functional theory in a plane-wave PAW code, using PBEsol, a GGA functional, with spin. DFT starts from a learned potential's guess (PET-MAD or PET-OMat) where that lies near the starting structure, and from the starting structure too where the guess goes far. A few collinear magnetic orders are tried wherever a moment survives, and the relaxation keeps the starting symmetry unless such an order lowers it. All this is at 0 K, for perfectly ordered crystals, without zero-point energy, spin–orbit coupling, a Hubbard U or long-range dispersion forces."}, "values": {"volume_Å3_per_atom": 14.2, "density_g_per_cm3": 9.33, "formation_energy_eV_per_atom": -0.875, "band_gap_eV": 0.0, "magnetic_order": "none"}, "structure": {"cell": {"a": 4.998, "c": 3.409}, "sites": [["Pb", "2a", 0, 0, 0], ["O", "4f", 0.3077, 0.3077, 0]], "relaxed_in": "PBEsol", "starting_structure": "a measured one from the Crystallography Open Database", "before_relaxation": {"space_group": "P4_2/mnm", "cell": {"a": 4.958, "c": 3.388}, "sites": [["Pb", "2a", 0, 0, 0], ["O", "4f", 0.3072, 0.3072, 0]]}}, "measured": ["Measured at an unlisted temperature: a = 4.958 Å and c = 3.388 Å (Bolzan et al., Acta Crystallographica B, 1997; COD 9014175). The relaxed volume is 2.2% larger. In the measured cell, the relaxed fractional coordinates put every atom within 0.01 Å of its measured place."], "notes_on_the_results": {"notes": ["Relaxed PbO₂: space group P4_2/mnm, 6 atoms in the primitive cell, 14.20 Å³ per atom, 9.33 g/cm³", "Neighbours: Pb has 6 O (2 at 2.17 and 4 at 2.18 Å) [PbO₆ octahedron, angles 77 to 103°]. O has 3 Pb (1 at 2.17 and 2 at 2.18 Å). The shortest Pb–Pb distance is 3.41 Å.", "Formation energy: −0.875 eV per atom, from fcc Pb (space group Fm-3m) and O₂ molecules.", "Magnetism: no moments survive from a start with parallel spins.", "Band gap (PBEsol): none, or under 0.05 eV, as the valence and conduction bands touch or nearly do. The density of states at the Fermi level, averaged over about 0.1 eV, is 0.07 per eV per atom."]}, "run_times": {"this_calculation": ["PBEsol single point, 5 runs (6 atoms): from 4 s (128 k-points, light settings) to 8 s (980 k-points) on 4 vCPUs (Intel Xeon), summing to 28 s.", "PBEsol relaxation (6 atoms, 192 k-points, 5 steps): 7 s on 4 vCPUs (Intel Xeon).", "PBEsol single point with band energies, 3 runs (6 atoms, 504 k-points): from 6 s (bands at 36 k-points) to 9 s (bands at 250 k-points) on 4 vCPUs (Intel Xeon), summing to 22 s.", "PBEsol single point with band energies (6 atoms, 504 k-points, bands at 776 k-points): 7 s on 16 vCPUs (AMD EPYC).", "Together these used 5.7 vCPU-minutes."]}}